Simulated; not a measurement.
{"formula": "Si", "space_group": "Fd-3m", "property": "sound speeds, the Debye temperature, and rough estimates of the thermal conductivity", "method": {"name": "Christoffel's equation for sound, starting from the crystal as relaxed in PBE", "program": "dft", "run_in": "PBE", "by_quantity": ["Debye temperature, longitudinal speed of sound, transverse speed of sound: PBE, from the elastic constants"], "in_general": "The elastic constants, from strained cells in the ground state's own method, give the speeds and the Debye temperature. Cahill's model gives the conductivity of a glass, and Slack's formula a rough one for the crystal, with no scattering calculated and the anharmonicity guessed from Poisson's ratio. In our test on 51 measured crystals, with r²SCAN's elastic constants, Slack's was typically off by a factor of 2.6, either way. The ground state's own program gives the stresses. Our own scripts fit the elastic constants to them, and apply the published formulas."}, "structure": {"origin_choice": 2, "cell": {"a": 5.47}, "sites": [["Si", "8a", 0.125, 0.125, 0.125]], "relaxed_in": "PBE", "starting_structure": "a measured one from the Crystallography Open Database"}, "values": {"longitudinal_sound_speed_of_a_polycrystal_in_km/s": 8.68, "shear_sound_speed_of_a_polycrystal_in_km/s": 5.23, "Debye_mean_of_the_sound_speeds_in_km/s": 5.76, "highest_sound_speed_in_any_direction_in_km/s": 9.07, "lowest_sound_speed_in_any_direction_in_km/s": 4.59, "acoustic_impedance_of_a_polycrystal_in_MRayl": 19.8, "Debye_temperature_from_the_elastic_constants_in_K": 627, "least_lattice_thermal_conductivity_at_300_K_by_Cahill's_model_in_W/(m_K)": 1.12, "lattice_thermal_conductivity_at_300_K_by_Slack's_formula_in_W/(m_K)": 71.4}, "notes_on_the_results": {"notes": ["Sound, from the elastic constants by the DFT code's PBE: in a polycrystal 8.68 km/s lengthwise and 5.23 in shear, from a bulk modulus of 88.8 GPa, a shear modulus of 62.3 GPa and a density of 2.28 g/cm³. Its acoustic impedance is 19.8 MRayl.", "The three waves' speeds in km/s are 8.19, 5.70 and 5.70 along a. Over all directions they range from 4.59 to 9.07.", "Debye temperature: 627 K, from a mean speed of 5.76 km/s, which is over the single crystal's directions and weights the slowest waves most.", "Cahill's model gives 1.12 W/(m K) at 300 K for the conductivity that its lattice would have as a glass, which is roughly the least that it could have.", "Slack's formula gives 71 W/(m K) at 300 K, for 2 atoms in the primitive cell and a Grüneisen parameter of 1.35, which is only guessed from Poisson's ratio, 0.22. No scattering of phonons was calculated."]}, "run_times": {"this_calculation": ["PBE relaxation in a fixed cell for the elastic constants, 2 runs (2 atoms, 11×11×11 k-mesh, 3 steps): 3 to 4 s each on 4 vCPUs (Intel Xeon)."]}}